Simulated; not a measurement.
{"formula": "Ca2CuP", "space_group": "Amm2", "property": "plasma frequency and Fermi velocity", "method": {"name": "r²SCAN", "program": "The DFT code and BoltzTraP2 26.3.1", "known_error": "In our tests on 28 metals, its plasma frequencies missed the measured ones by 13% in the median and were mostly too high, most of all in the magnets Fe and FeSn, at 1.7 and 2.6 times the measured."}, "notes": ["BoltzTraP2 interpolated the bands from 980 irreducible k-points. The sums over the Fermi surface are at 300 K, without spin–orbit coupling. The plasma frequency is Drude's, unscreened. All electrons are taken to have one mean free path λ, which isn't calculated. Correlations that make electrons heavier are left out."], "structure": {"cell": {"a": 4.065, "b": 4.074, "c": 10.774}, "sites": [["Ca", "2a", 0, 0, 0], ["Ca", "2b", 0.5, 0, 0.281], ["Cu", "2a", 0, 0, 0.6976], ["P", "2b", 0.5, 0, 0.5718]], "relaxed_in": "r²SCAN", "starting_structure": "a calculated one from the Alexandria database"}, "values": {"plasma_frequency_eV": 1.46, "rms_fermi_velocity_1e5_m_per_s": 2.26, "resistivity_times_mean_free_path_1e-16_ohm_m2": 55.6, "lowest_plasma_frequency_eV": 1.05, "highest_plasma_frequency_eV": 1.69, "resistivity_times_mean_free_path_along_best_axis_1e-16_ohm_m2": 43.6, "resistivity_times_mean_free_path_along_worst_axis_1e-16_ohm_m2": 92.9}, "ground_state": {"method": "r²SCAN", "program": "dft", "energy_above_hull_meV_per_atom": 114, "magnetic_order": "none"}, "notes_on_the_results": {"notes": ["The plasma frequency is 1.69 eV along b, 1.55 along c and 1.05 along a, with a root mean square of 1.46. On their own k-mesh, these sums have 0.35 states per eV and atom at the Fermi level.", "The resistivity times λ is 43.6 × 10⁻¹⁶ Ω m² along b, 49.4 along c and 92.9 along a, with a harmonic mean of 55.6."]}, "run_times": {"this_property": ["r²SCAN single point with band energies, 4 runs (4 atoms, 480 k-points): from 12 s (bands at 375 k-points) to 29 s (bands at 320 k-points) on 4 vCPUs (AMD EPYC), summing to 77 s.", "r²SCAN single point with band energies (4 atoms, 480 k-points, bands at 980 k-points): 10 s on 16 vCPUs (AMD EPYC).", "BoltzTraP2, band interpolation and Boltzmann transport, 3 runs (4 atoms, 2 bands): from 4 s (156 irreducible k-points) to 7 s (980 irreducible k-points) on 4 vCPUs (AMD EPYC), summing to 15 s.", "Together these used 8.8 vCPU-minutes."]}}